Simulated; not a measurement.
{"formula": "SrPdF5", "space_group": "C2/c", "property": "lattice thermal conductivity", "of": {"temperature_K": 300}, "method": {"name": "the phonons' Boltzmann equation by relaxation times, with three-phonon and isotope scattering but none by spins, and wave-like tunnelling between branches, on forces from r²SCAN", "program": "The DFT code and phono3py 4.13, with our own scripts for the force constants", "known_error": "In our tests near 300 K, some in PBEsol, crystals that were too anharmonic for this method or had imaginary modes came out at 0.3 to 4 times the measured value."}, "notes": ["The crystal is taken as perfectly ordered, and any mixing of its elements on one kind of site, as in a solid solution, would usually lower the conductivity, and greatly if their masses differ widely.", "The forces are those of the antiferromagnetic state that was calculated, at 0 K. Heat that the spins carry is left out, and so is their scattering of phonons. That scattering would lower the lattice's part, above all where the spins are disordered. In our test at 300 K, MnF₂, MnO and MnTe, and NiO and Fe₂O₃ with a U, came out at 0.7 to 1.4 times their measured conductivities, but Cr₂O₃ at 3.4 times.", "An element's sites are numbered in the order in which the structure lists them.", "The remaining notes are on the crystal's structure and ground state.", "r²SCAN can choose the wrong magnetic order, or give one to a crystal that really has none."], "caution": "Some of these results are doubtful; see the notes after them.", "structure": {"cell": {"a": 9.561, "b": 6.575, "c": 8.405, "beta": 116.18}, "sites": [["Sr", "4e", 0, 0.4534, 0.25], ["Pd", "4a", 0, 0, 0], ["F", "4e", 0, 0.0707, 0.25], ["F", "8f", 0.0079, 0.2987, 0.9771], ["F", "8f", 0.2248, 0.0136, 0.6141]], "relaxed_in": "r²SCAN", "starting_structure": "a calculated one from the Alexandria database"}, "values": {"conductivity_W_per_m_K": null}, "ground_state": {"method": "r²SCAN", "program": "dft", "energy_above_hull_meV_per_atom": 27, "magnetic_order": "antiferromagnetic"}, "notes_on_the_results": {"notes": ["The conductivity isn't settled, since the fitted force constants give imaginary phonons, among them one of 7i cm⁻¹ at Γ, with 100% of its kinetic energy on F (53% on F3 and 46% on F2), which may be the fit's error or a real instability.", "With the imaginary modes simply left out, phono3py gives 1.3 W/(m K) at 300 K, as a mean over directions, with principal values from 1.0 to 1.7. That is by relaxation times and tunnelling, and without four-phonon scattering. It may be far off, and counts as no value. In our test in DFT, five real crystals with modes of up to 110i cm⁻¹ came out at 0.3 to 1.9 times their measured conductivities.", "In its harmonic spectrum, by frozen waves, a mode at Γ or on the zone's boundary is too soft, beside the calculation's noise, to be sure of its frequency or that it's real.", "The remaining notes are on the crystal's structure and ground state.", "Without a U, the gap in r²SCAN of a compound with moments on an open d shell can be several times too narrow."]}, "run_times": {"this_property": ["Drawing of randomly displaced supercells: 2 s on 4 vCPUs (AMD EPYC).", "r²SCAN single point, 104 runs (spin-polarised): from 11 s (42 atoms, 2×2×2 k-mesh) to 59 s (70 atoms, 18 k-points) on 16 vCPUs, summing to 38 min.", "PBEsol+U single point, 4 runs (14 atoms, spin-polarised): from 11 s (30 k-points, light settings) to 18 s (48 k-points) on 4 vCPUs (AMD EPYC), summing to 58 s.", "PBEsol+U single point (14 atoms, 189 k-points, spin-polarised): 20 s on 16 vCPUs (AMD EPYC).", "PBEsol+U search for the lowest filling of the orbitals, 2 runs (14 atoms, 15 k-points, spin-polarised, light settings): 7 to 9 s each on 4 vCPUs (AMD EPYC).", "PBEsol+U relaxation (14 atoms, 48 k-points, spin-polarised, 6 steps): 13 s on 16 vCPUs (AMD EPYC).", "PBEsol+U single point with band energies, 4 runs (14 atoms, 189 k-points, spin-polarised): from 18 s (bands at 30 k-points) to 33 s (bands at 182 k-points) on 16 vCPUs (AMD EPYC), summing to 90 s.", "PBEsol+U DFPT permittivity and Born charges with their ground state (14 atoms, 64 k-points, 432-point k-mesh for the density and further k-points of its own for the field's response, spin-polarised): 2.6 min on 32 vCPUs (AMD EPYC).", "phono3py, harmonic phonons, after a fit of force constants to given forces (14 atoms, 630 q-points): 67 s on 16 vCPUs (AMD EPYC).", "phono3py, phonon Boltzmann transport by relaxation times with three-phonon scattering, after a fit of force constants to given forces (14 atoms, 630 q-points): 4.3 min on 16 vCPUs (AMD EPYC).", "Together these used 14 vCPU-hours."]}}